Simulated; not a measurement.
{"formula": "ScInS3", "space_group": "P2_1/m", "property": "electric field gradients and quadrupole couplings", "method": {"name": "r²SCAN+rVV10", "program": "dft", "known_error": "In our tests on 74 crystals, 83 quadrupole couplings of various elements lay typically 10% from the measured ones, and within 25% four times in five, though small ones can be far off."}, "notes": ["The gradients are for atoms at rest. Vzz is the tensor's principal value of largest size. A coupling is the size of eQVzz/h, for the isotope's tabulated quadrupole moment Q (Stone, IAEA, INDC(NDS)-0833, 2021). A site's number counts its element's sites in the structure's order.", "Spin–orbit coupling is left out, which can move the gradients at and beside In. In our tests it moved some heavy elements' by next to nothing, and Bi's in Bi₂Se₃ by over half.", "The remaining notes are on the crystal's structure and ground state.", "The gap in r²SCAN+rVV10 is typically 20 to 30% too narrow, by our tests."], "caution": "The crystal's structure or ground state is in some doubt; see the notes after the results.", "structure": {"cell": {"a": 6.499, "b": 3.853, "c": 9.941, "beta": 99.94}, "sites": [["Sc", "2e", 0.0118, 0.25, 0.1623], ["In", "2e", 0.5109, 0.25, 0.702], ["S", "2e", 0.1509, 0.25, 0.7251], ["S", "2e", 0.3126, 0.25, 0.3809], ["S", "2e", 0.7738, 0.25, 0.9316]], "relaxed_in": "r²SCAN+rVV10", "starting_structure": "a calculated one from the Alexandria database"}, "values": {"sites": {"Sc": {"Vzz_1e21_V_per_m2": 0.91, "asymmetry": 0.71, "isotope": "45Sc", "quadrupole_coupling_size_MHz": 4.84, "highest_NQR_line_MHz": 0.981}, "In": {"Vzz_1e21_V_per_m2": 15.3, "asymmetry": 0.55, "Vzz_axis": "at 82° to its shortest bond (to S)", "isotope": "115In", "quadrupole_coupling_size_MHz": 286, "highest_NQR_line_MHz": 46.6}, "S1": {"Vzz_1e21_V_per_m2": 11.1, "asymmetry": 0.32, "isotope": "33S", "quadrupole_coupling_size_MHz": 18.6, "highest_NQR_line_MHz": 9.47}, "S2": {"Vzz_1e21_V_per_m2": -7.61, "asymmetry": 0.35, "isotope": "33S", "quadrupole_coupling_size_MHz": 12.8, "highest_NQR_line_MHz": 6.52}, "S3": {"Vzz_1e21_V_per_m2": 4.35, "asymmetry": 0.12, "isotope": "33S", "quadrupole_coupling_size_MHz": 7.29, "highest_NQR_line_MHz": 3.65}}}, "ground_state": {"method": "r²SCAN+rVV10", "program": "dft", "energy_above_hull_meV_per_atom": 77, "magnetic_order": "none"}, "notes_on_the_results": {"notes": ["By Löwdin's projections, In's p orbital along the axis of Vzz holds 0.47 electrons, and the two across it 0.52 each on average. These counts move charge from anions to cations, so they compare only between sites with like neighbours, and to about 0.03 electron. In our tests an imbalance of under 0.2 electron followed the gradient poorly.", "The remaining notes are on the crystal's structure and ground state.", "Another structure of this formula, one from Alexandria in space group Cmc2_1, lies 24 meV per atom below the crystal."]}, "run_times": {"this_property": ["r²SCAN+rVV10 single point with electric field gradients (10 atoms, 168 k-points): 6 s on 16 vCPUs (AMD EPYC).", "r²SCAN+rVV10 single point (10 atoms, 168 k-points): 7 s on 16 vCPUs (AMD EPYC).", "Together these used 3.5 vCPU-minutes."]}}